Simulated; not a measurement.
{"formula": "BiInTe", "space_group": "Pnma", "property": "surface energy and band edges", "of": {"face": "(0 0 1)", "termination": "Te, with Bi at 1.69 Å, In at 1.85 Å and Te at 2.70 Å beneath it as cut"}, "method": {"name": "r²SCAN+rVV10 on a slab, with HSE06 for the band edges that are marked so", "program": "dft", "known_error": "In our tests on ten faces, ionisation energies were on average 0.4 eV off in HSE06 and 0.8 in r²SCAN, and up to 1.1 and 1.7 too low (MgO), and seven faces' affinities 0.3 and 0.4 eV off on average, and up to 0.9 and 1.2; the surface energy is untested."}, "notes": ["The cut isn't flat, but goes round some atoms.", "The cut breaks 2.6 In–Te (2.85 Å) bonds per nm², for the two new faces together.", "The slab is bare and stoichiometric. A learned potential (PET-OMat) chose its cut and starting positions, from which r²SCAN+rVV10 relaxed it, with its middle held. A reconstruction may have been missed.", "The remaining notes are on the crystal's structure and ground state.", "The ground state's two gaps alone don't show whether spin–orbit coupling has inverted the bands.", "Without spin–orbit coupling, the gap in r²SCAN+rVV10 of a compound of Pb, Bi or Po can be far wider than the real one, as it is in PbTe and Bi₂Te₃.", "With spin–orbit coupling a gap in r²SCAN+rVV10 is usually too narrow, unless the bands are inverted, so it needn't be nearer the real one than the gap without."], "caution": "Some of these results are doubtful; see the notes after them.", "structure": {"cell": {"a": 17.417, "b": 4.414, "c": 5.393}, "sites": [["Bi", "4c", 0.0322, 0.25, 0.1655], ["In", "4c", 0.1699, 0.25, 0.8651], ["Te", "4c", 0.3261, 0.25, 0.0216]], "relaxed_in": "r²SCAN+rVV10", "starting_structure": "a calculated one from the Open Quantum Materials Database", "slab": {"atoms": 36, "thickness_A": 16.2, "surface_cell": {"a": 4.41, "b": 17.42, "gamma": 90.0}}}, "values": {"surface_energy_J_per_m2": 0.4, "ionisation_energy_eV": 5.03, "electron_affinity_eV": 4.27, "ionisation_energy_hse06_eV": 5.13, "electron_affinity_hse06_eV": 4.17, "gap_at_face_eV": 0.76, "tensile_surface_stress_averaged_over_directions_N_per_m": 0.2, "outer_atoms_move_out_from_slab_middle_A": {"Te": 0.09}}, "ground_state": {"method": "r²SCAN+rVV10", "program": "dft", "energy_above_hull_meV_per_atom": 0, "magnetic_order": "none"}, "notes_on_the_results": {"notes": ["The values leave out spin–orbit coupling, which takes the crystal's gap from 0.76 to 0.27 eV, and can move both band edges. If it inverts the bands, the real face may have states that cross the gap."]}, "run_times": {"this_property": ["The learned potential PET-OMat, first guess at the structure, which DFT may not use (12 atoms): 13 s on 4 vCPUs (AMD EPYC).", "The learned potential PET-OMat, screening and relaxations of candidate slabs, 3 runs (at most 128 atoms): from 45 s (1 face) to 6.9 min (15 faces) on 16 vCPUs (AMD EPYC), summing to 8.6 min.", "r²SCAN+rVV10 relaxation in a fixed cell, 7 runs (cell with vacuum): from 13 s (12 atoms, 25 k-points, 5 steps) to 82 s (36 atoms, 18 k-points, 11 steps) on 16 vCPUs (AMD EPYC), summing to 5.5 min.", "r²SCAN+rVV10 single point, 7 runs: from 19 s (24 atoms, 10 k-points, cell with vacuum) to 53 s (36 atoms, 39 k-points, cell with vacuum) on 16 vCPUs, summing to 4.4 min.", "r²SCAN+rVV10 single point, 5 runs: from 15 s (12 atoms, 12 k-points, cell with vacuum) to 36 s (24 atoms, 4 k-points, cell with vacuum) on 4 vCPUs (AMD EPYC), summing to 2.1 min.", "r²SCAN+rVV10 single point with band energies, 3 runs (cell with vacuum): from 73 s (24 atoms, 42 k-points, bands at 33 k-points) to 90 s (36 atoms, 14 k-points, bands at 21 k-points) on 16 vCPUs (AMD EPYC), summing to 4.0 min.", "r²SCAN+rVV10 single point with band energies, 2 runs (12 atoms, bands at 1 k-point): 11 s (36 k-points) and 12 s (50 k-points) on 4 vCPUs (AMD EPYC).", "HSE06 single point with band energies (12 atoms, 36 k-points, bands at 4 k-points): 30 s on 32 vCPUs (AMD EPYC).", "HSE06 single point, 3 runs (cell with vacuum): from 2.1 min (12 atoms, 12 k-points) to 2.3 h (24 atoms, 10 k-points) on 16 vCPUs (AMD EPYC), summing to 2.5 h.", "Together these used 47 vCPU-hours.", "These runs were for 3 cuts of its faces together."]}}